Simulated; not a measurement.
{"formula": "BaCu2F8", "space_group": "C2", "property": "second-order optical susceptibility", "method": {"name": "r²SCAN perturbation theory to third order, for the electrons at low frequency with the ions held", "program": "The DFT code, with our own scripts for the figures over directions", "known_error": "In our tests on CdTe, ZnGeP₂, GaAs and ZnO, whose gaps in r²SCAN are under 1.5 eV, the largest entries were 1.2, 1.2, 1.35 and 3.2 times those measured with infrared light (ZnO's by Zu et al., arXiv:2304.14532), and a smaller entry was far rougher."}, "notes": ["The response has local fields but no excitons, and keeps r²SCAN's own gap, which is about 1.3 eV on its k-mesh, though a mesh can miss the band edges.", "d is half of χ⁽²⁾, in Voigt's notation with x along a, y along b and z normal to both. Symmetry, and Kleinman's at low frequency, gives the entries that aren't listed, and all change sign in the inverted crystal.", "A powder's d is Kurtz and Perry's root mean square over orientations, which ignores phase matching. The largest d is a size, without its sign.", "Miller's ratio is the powder's d over the cube of the mean linear susceptibility.", "Copper's filled 3d levels lie too high in r²SCAN, which often makes the gap far too narrow, so the electrons' response may be several times too large.", "The remaining notes are on the crystal's structure and ground state.", "In our tests on oxides and fluorides of Cu or Ag that is beyond divalent, the gap in r²SCAN was typically 45 to 65% narrower than HSE06's, which may itself be too wide."], "structure": {"cell": {"a": 12.422, "b": 5.166, "c": 5.544, "beta": 112.14}, "sites": [["Ba", "2a", 0, 0, 0], ["Cu", "4c", 0.2479, 0.0694, 0.7447], ["F", "4c", 0.1072, 0.1801, 0.6924], ["F", "4c", 0.1096, 0.4564, 0.1944], ["F", "4c", 0.1922, 0.9054, 0.4419], ["F", "4c", 0.1947, 0.7482, 0.9613]], "relaxed_in": "r²SCAN", "starting_structure": "a calculated one from the Alexandria database"}, "values": {"powder_d_pm_per_V": 8.71, "largest_d_with_pump_and_harmonic_polarised_alike_pm_per_V": 20.4, "light_polarised_for_that_d": "along b", "d_pm_per_V": {"d22": 20.4, "d16": -2.09, "d14": 1.29, "d23": 0.97}, "refractive_indices_for_light_polarised": {"at θ = 76° from z and φ = 0° from x": 1.717, "along b": 1.884, "at θ = 14° from z and φ = 180° from x": 2.003}, "miller_ratio_pm_per_V": 0.555}, "ground_state": {"method": "r²SCAN", "program": "dft", "energy_above_hull_meV_per_atom": 64, "magnetic_order": "none"}, "run_times": {"this_property": ["r²SCAN DFPT Raman tensors and χ⁽²⁾ with their ground state (11 atoms, 100 k-points, 180-point k-mesh for the density and further k-points of its own for the field's response): 82 s on 16 vCPUs (AMD EPYC)."]}}